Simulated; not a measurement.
{"formula": "Yb2CuGe6", "space_group": "C2/m", "property": "electric field gradients and quadrupole couplings", "method": {"name": "r²SCAN", "program": "dft", "known_error": "In our tests on 74 crystals, 83 quadrupole couplings of various elements lay typically 10% from the measured ones, and within 25% four times in five, though small ones can be far off."}, "notes": ["The gradients are for atoms at rest. Vzz is the tensor's principal value of largest size. A coupling is the size of eQVzz/h, for the isotope's tabulated quadrupole moment Q (Stone, IAEA, INDC(NDS)-0833, 2021). A site's number counts its element's sites in the structure's order.", "Spin–orbit coupling is left out, which can move the gradients at and beside Yb. In our tests it moved some heavy elements' by next to nothing, and Bi's in Bi₂Se₃ by over half.", "The remaining notes are on the crystal's structure and ground state.", "r²SCAN binds trivalent Yb too weakly, by about 0.6 eV for each Yb atom beyond its usual error, and divalent YbCl₂ by 0.4, in our tests against measurement. It also puts Yb's filled 4f levels too high, which narrows the gap of a compound of divalent Yb or closes it."], "caution": "The crystal's structure or ground state is in some doubt; see the notes after the results.", "values": {"sites": {"Yb": {"Vzz_1e21_V_per_m2": null}, "Cu": {"Vzz_1e21_V_per_m2": -2.05, "asymmetry": 0.19, "Vzz_axis": "towards a neighbouring Ge", "isotope": "63Cu", "quadrupole_coupling_size_MHz": 10.9, "highest_NQR_line_MHz": 5.49}, "Ge1": {"Vzz_1e21_V_per_m2": -5.35, "asymmetry": 0.35, "isotope": "73Ge", "quadrupole_coupling_size_MHz": 25.3, "highest_NQR_line_MHz": 4.18}, "Ge2": {"Vzz_1e21_V_per_m2": 5.94, "asymmetry": 0.33, "isotope": "73Ge", "quadrupole_coupling_size_MHz": 28.2, "highest_NQR_line_MHz": 4.65}, "Ge3": {"Vzz_1e21_V_per_m2": -9.29, "asymmetry": 0.05, "isotope": "73Ge", "quadrupole_coupling_size_MHz": 44.0, "highest_NQR_line_MHz": 7.34}, "Ge4": {"Vzz_1e21_V_per_m2": -5.58, "asymmetry": 0.31, "isotope": "73Ge", "quadrupole_coupling_size_MHz": 26.4, "highest_NQR_line_MHz": 4.37}, "Ge5": {"Vzz_1e21_V_per_m2": -5.82, "asymmetry": 0.04, "isotope": "73Ge", "quadrupole_coupling_size_MHz": 27.6, "highest_NQR_line_MHz": 4.6}}}, "structure": {"cell": {"a": 8.003, "b": 8.171, "c": 10.824, "beta": 100.64}, "sites": [["Yb", "8j", 0.0842, 0.2503, 0.3363], ["Cu", "4i", 0.1965, 0, 0.7875], ["Ge", "4i", 0.0568, 0, 0.1156], ["Ge", "4i", 0.1445, 0, 0.5627], ["Ge", "4i", 0.3592, 0, 0.4223], ["Ge", "4i", 0.4983, 0, 0.8846], ["Ge", "8j", 0.2209, 0.2766, 0.8848]], "relaxed_in": "r²SCAN", "starting_structure": "a calculated one from the Materials Project"}, "ground_state": {"method": "r²SCAN", "program": "dft", "energy_above_hull_meV_per_atom": 5, "magnetic_order": "none"}, "notes_on_the_results": {"notes": ["In 10²¹ V/m², Vzz comes out as −3.64 (asymmetry 0.11) at Yb. That isn't given as a value, since the f shell may be partly filled, and this calculation can't be relied on for which of its orbitals are filled.", "By Löwdin's projections, Cu's d orbitals hold 9.66 electrons, and dxy + dx²−y² − (dxz + dyz)/2 − dz² is −0.07, with z along the axis of Vzz. These counts move charge from anions to cations, so they compare only between sites with like neighbours, and to about 0.03 electron. A positive imbalance makes Vzz more positive, but uneven p orbitals, which aren't counted, often outweigh it.", "At Ge1, Ge2, Ge3, Ge4 and Ge5, a coarser mesh of k-points may change the gradient by up to a quarter, or by 0.04 × 10²¹ V/m² where it is small.", "The remaining notes are on the crystal's structure and ground state.", "Spin–orbit coupling takes the ground state's density of states at the Fermi level from 0.55 to 1.32 per eV per atom. So large a change may come from a sharp peak, and is then unreliable."]}, "run_times": {"this_property": ["r²SCAN single point with electric field gradients, 2 runs (18 atoms): 47 s (288 k-points) and 78 s (605 k-points) on 16 vCPUs (AMD EPYC).", "r²SCAN single point (18 atoms, 288 k-points): 61 s on 16 vCPUs (AMD EPYC).", "Together these used 50 vCPU-minutes."]}}